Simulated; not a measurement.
{"property": "binding of a point defect to a dislocation", "host": "GaP", "host_structure": "zinc-blende", "dislocation": "perfect 60° dislocation", "burgers_vector": "1/2⟨110⟩, 3.86 Å long", "line": "⟨110⟩", "glide_plane": "{111}", "core": "P core", "form": "glide set, with a 5/7 ring and a single period (rings as seen along the line)", "defect": "Sb in place of P", "series": ["Substitutes for P, and its vacancy, at the perfect 60° dislocation (P core) in GaP, by defect", "Sb in place of P at the dislocations of GaP, by dislocation"], "definition": "The defect's energy in the perfect crystal less that at its best place found at the core, each over the same cell without it, so that a positive value means attraction. The defect is defined by the atoms added and removed, and may take any shape. The main value has the Fermi level at the middle of each method's own gap, and on each side the charge that HSE06 makes stable there, among those found. The cores' own bands keep their filling.", "cell": "A periodic cell of 576 atoms, 15.4 Å long along the line, has two straight dislocations of opposite sign. Each lies 19 Å from the nearest other, and the cell was strained to cancel its mean stress, except along the line. They were begun undissociated, and the cell is too small for widely split partials. The two cores are chemically unlike, and can carry opposite charges, which shifts each one's electrostatic potential. One dislocation takes the defect.", "method": "Plane-wave PAW DFT in our DFT code, at 0 K, with no vibrations or spin–orbit coupling. Every run has a cutoff of 330 eV (the middle of its fade, and below the program's default for many elements) and Gaussian smearing of 0.01 eV. r²SCAN relaxed the structures, at its own lattice. The values in HSE06 and a dielectric-dependent r²SCAN hybrid (10.7% exact exchange, which is 1/ε∞ in r²SCAN) are single points on those. Each supercell's energy follows our DFT code's search for lower electronic states, magnetic ones included. The reference is a perfect supercell of 576 atoms with the same length along the line. Forces are under 0.02 eV/Å, at the k-point (¼, ¼, ¼). Charged cells have Kumagai and Oba's correction, with r²SCAN's static permittivity (a mean of 11.4), and the two cells are aligned by the potential at the atoms farthest from the cores. A charge counts only where our own test finds its carriers bound to the defect, and not spread through the cell or along a core. A carrier that only a hybrid's own relaxation would trap is missed.", "search": "At the core the learned potential PET-MAD made 57 relaxations, from unlike sites and from random leaps. At each charge of the main search another learned potential relaxed 37 starts. DFT relaxed 20 structures: the lowest of those and some sites picked for their strain or bonding, and at other charges its own lowest and some with a bond opened. The perfect crystal was searched likewise, with 3 in DFT.", "known_errors": "This kind of calculation missed its small check against measurements. In Si, r²SCAN binds neutral O 44% and neutral B 90% more strongly than measured, and neutral Au 53% more weakly, though measurements average over sites. A weaker check of sites, mostly against images of nitride alloys, passed with 9 of 10: in eight cases in GaN, AlN and diamond (four from one experiment) r²SCAN puts the solute on the observed side of the core, as its size alone would, and in GaN it picks the dislocation that gathers more Al, but not the one that gathers more Mg. Binding energies in other hosts, and the charge levels, are unchecked. In 15 repeats, a cell with 1.8 times the atoms changed r²SCAN's binding by 0.025 eV (3%) on average, and by up to 0.08 eV (20%) for a charged dopant in GaAs. In 5, a longer line changed it by 0.016 eV (1%) on average. In 29 random cases, two searches from different seeds, one twice as wide and neither with exchanges of atoms, gave main values within 0.05 eV in 25. For a vacancy and an interstitial in SiC they differed by 0.6 and 0.7 eV (19 and 66%). In 6 cases the energy at some charge differed by over 0.1 eV, so the other charges and the levels are less sure. On 67 bindings in 14 semiconductors, r²SCAN in VASP differed by 0.024 eV (2%) on average, and at most by 0.18 eV (43%), for Cu in InP. That leaves out five in which VASP ended in another spin state, and those in which it gave no value. In 58 tests of r²SCAN, PBEsol and RPBE on small cells, these settings gave forces within 0.5% of those at 600 eV with the default cores.", "charge": {"at_the_core": 0, "in_the_perfect_crystal": 0}, "binding_energy_eV": {"r²SCAN": 0.62, "HSE06": 0.61, "dielectric-dependent r²SCAN hybrid": 0.63}, "agreement": "All find attraction. They span 0.02 eV, or 3% of their mean size.", "by_charge": {"+2": {"r²SCAN at the core": "4 Ga at 2.58–2.79 Å, 0.0 μB, but not stable while the clean core is neutral, so the core itself may hold these carriers", "r²SCAN in the perfect crystal": "leaves holes in a band"}, "0": {"r²SCAN at the core": "4 Ga at 2.59–2.68 Å, 0.0 μB", "r²SCAN in the perfect crystal": "4 Ga at 2.55–2.56 Å, 0.0 μB", "binding_eV": {"r²SCAN": 0.62, "HSE06": 0.61}}, "−2": {"r²SCAN at the core": "leaves electrons in a band", "r²SCAN in the perfect crystal": "leaves electrons in a band"}}, "charge_levels": {"about": "Transitions between the charges that count, in eV above the perfect crystal's valence edge, so with no shallow, hydrogen-like ones. HSE06 has only the charges that r²SCAN makes stable, or nearly so, in or near its gap, at the core or in the crystal. The core's are given only within the window in which the clean core stays neutral, as judged by the clean array's bands and by opening or forming a bond to trap two carriers, with like trials of one. Here it's narrowed by a deeper trap, which separate runs found by relaxing a guest's charged form without the guest.", "r²SCAN": {"crystal's_gap": 1.85, "in_the_perfect_crystal": "none found", "window": [0.46, 1.11], "at_the_core": "none found", "binding_eV_with_the_Fermi_level_at_the_window's_ends": [0.62, 0.62]}, "HSE06": {"crystal's_gap": 2.23, "in_the_perfect_crystal": "none found", "window": [0.76, 1.51], "at_the_core": "none found", "binding_eV_with_the_Fermi_level_at_the_window's_ends": [0.63, 0.61]}}, "by_place": {"about": "r²SCAN's binding at each unlike place that it relaxed, with the charge 0 there and in the perfect crystal. It leaves out 1 where the defect didn't hold that charge or the other dislocation changed, which may be lower.", "columns": ["x from the core's middle (Å)", "y", "the clean site's volume (% over the crystal's)", "nearest atoms", "binding (eV)"], "rows": [[-1.3, 3.0, 9.1, "4 Ga at 2.59–2.68 Å", 0.62], [2.3, 3.0, 7.0, "4 Ga at 2.57–2.62 Å", 0.48], [0.8, -0.1, 6.5, "1 P + 3 Ga at 2.51–3.11 Å", 0.22], [-4.3, 0.0, 0.2, "4 Ga at 2.54–2.66 Å", 0.12], [-1.0, -0.2, -6.0, "1 P + 3 Ga at 2.47–2.58 Å", 0.04], [10.0, 9.5, 0.2, "4 Ga at 2.56 Å", 0.02, "between the dislocations"], [-0.8, -3.5, -7.8, "4 Ga at 2.50–2.55 Å", -0.64]]}, "structures_in_r²SCAN": {"about": "Of the main states. Atoms are given in Å from the guest, with z along the line, and at the core y normal to {111}. The crystal's nearest neighbours are 2.36 Å apart. A Löwdin charge depends on its basis, and suits only a comparison of the two places.", "clean_core": {"period_ang": 3.86, "in_7.71_ang_of_line": {"rings_of_3_4_5_or_7_atoms": {"5": 2, "7": 6}, "atoms_without_their_four_usual_neighbours": {"P bonded to 2 Ga and 1 P": 2, "P bonded to 3 Ga and 1 P": 2}}, "shortest_and_longest_bonds_ang": {"Ga–P": [2.29, 2.52], "P–P": [2.21, 2.21]}, "least_and_greatest_bond_angle_deg": [85, 137]}, "at_the_core": {"ang_from_the_core's_middle": 3.3, "side": "away from the extra half-plane (stretched)", "clean_site's_Voronoi_volume_percent_over_the_crystal's": 9.1, "clean_site's_neighbours": {"Ga": 4}, "electron's_potential_energy_at_the_clean_site_over_the_far_atoms'_eV": -0.12, "nearest_atoms": "4 Ga at 2.59–2.68 Å", "ang_off_its_site": 0.07, "host_atoms_that_moved_over_0.3_bonds": 0, "Lowdin_charge_e": 0.21, "moment_added_to_the_cell_muB": 0.0, "atoms": ["Sb 0.00 0.00 0.00", "Ga -1.26 0.93 2.06", "Ga -1.27 0.93 -2.06", "Ga -0.76 -2.51 -0.08", "Ga 2.56 0.78 0.15", "P 0.20 -3.36 1.91", "P -0.07 0.03 -3.89", "P -0.07 0.03 3.90", "P 0.22 -3.36 -1.99", "P 2.10 -3.26 -0.84", "P -1.10 3.31 -1.93", "P 2.37 3.21 0.12", "P -1.10 3.31 1.97", "P -3.58 0.16 1.92", "P 3.69 0.02 -1.77", "P -3.58 0.15 -1.98"]}, "in_the_perfect_crystal": {"nearest_atoms": "4 Ga at 2.55–2.56 Å", "ang_off_its_site": 0.0, "host_atoms_that_moved_over_0.3_bonds": 0, "Lowdin_charge_e": 0.22, "moment_added_to_the_cell_muB": 0.0, "relaxation_volume_from_the_cell's_pressure_ang3": 14.6, "atoms": ["Sb 0.00 0.00 0.00", "Ga -1.21 0.85 2.08", "Ga -1.21 0.85 -2.08", "Ga 0.00 -2.56 0.00", "Ga 2.41 0.85 0.00", "P 0.00 0.00 3.90", "P 0.00 0.00 -3.90", "P 3.39 0.00 1.95", "P 1.13 -3.20 1.95", "P 3.39 0.00 -1.95", "P 1.13 -3.20 -1.95", "P 2.26 3.19 0.00", "P -2.26 -3.20 0.00", "P -1.13 3.20 1.96", "P -1.13 3.20 -1.96", "P -3.39 0.00 1.96", "P -3.39 0.00 -1.96"]}}, "run_times": ["r²SCAN relaxation of the host alone in the dipole's cell, with a search for lower electronic states, in our DFT code (576 atoms): 45 s on one H100.", "a search of a defect's sites and shapes, with the learned potential PET-MAD, 2 runs (576 atoms): 164 to 287 s each on 16 vCPUs (AMD EPYC 9755, Intel Xeon).", "r²SCAN relaxation of the defect in the dipole's cell, with a search for lower electronic states, in our DFT code, 20 runs (576 atoms): 43 to 138 s each on one H100.", "relaxations with a learned potential, and not DFT, 6 runs (576 atoms): 4 to 8 s each on one shared H100.", "r²SCAN relaxation of the host after the guest has left, in the dipole's cell, with a search for lower electronic states, in our DFT code, 3 runs (576 atoms): 64 to 70 s each on one H100.", "HSE06 single point of the defect in the dipole's cell, with a search for lower electronic states, in our DFT code, 2 runs (576 atoms): 87 to 88 s each on one H100.", "HSE06 single point of the host alone in the dipole's cell, with a search for lower electronic states, in our DFT code (576 atoms): 85 s on one H100.", "r²SCAN relaxation of carriers that the clean core traps, in the dipole's cell, with a search for lower electronic states, in our DFT code, 8 runs (576 atoms): 46 to 149 s each on one H100.", "HSE06 single point of carriers that the clean core traps, in the dipole's cell, with a search for lower electronic states, in our DFT code, 2 runs (576 atoms): 87 to 97 s each on one H100.", "dielectric-dependent r²SCAN hybrid single point of the defect in the dipole's cell, with a search for lower electronic states, in our DFT code (576 atoms): 122 s on one H100.", "dielectric-dependent r²SCAN hybrid single point of the host alone in the dipole's cell, with a search for lower electronic states, in our DFT code (576 atoms): 116 s on one H100.", "r²SCAN relaxation of the host alone in the perfect supercell, with a search for lower electronic states, in our DFT code (576 atoms): 35 s on one H200.", "r²SCAN relaxation of the defect in the perfect supercell, with a search for lower electronic states, in our DFT code, 3 runs (576 atoms): 42 to 52 s each on one H100.", "HSE06 single point of the defect in the perfect supercell, with a search for lower electronic states, in our DFT code (576 atoms): 90 s on one H100.", "HSE06 single point of the host alone in the perfect supercell, with a search for lower electronic states, in our DFT code (576 atoms): 79 s on one H200.", "dielectric-dependent r²SCAN hybrid single point of the defect in the perfect supercell, with a search for lower electronic states, in our DFT code (576 atoms): 122 s on one H100.", "dielectric-dependent r²SCAN hybrid single point of the host alone in the perfect supercell, with a search for lower electronic states, in our DFT code (576 atoms): 112 s on one H200."]}